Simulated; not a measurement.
{"material": "HfGe₂ on Cd₂SeTe(001)", "family": "semiconductors under one contact", "design": {"semiconductor": "Cd2SeTe", "face": "(001)", "contact": "HfGe2"}, "name": "HfGe₂ on Cd₂SeTe(001)", "semiconductor": "Cd2SeTe", "semiconductor_face": "(001)", "contact": "HfGe2", "contact_structure": "C49", "contact_space_group": "Cmcm", "spin": "none, so any magnetic order is left out", "terminating_element": null, "segregated_element": null, "method": "Periodic cells of alternating semiconductor and contact, each with two interfaces and its own orientation of the contact, which takes the strain. The learned potential PET-MAD chose each cell's endings and arrangement. Our DFT code then relaxed all but the semiconductor's middle in r²SCAN (PAW, 480 eV). A barrier joins r²SCAN's Fermi level to the bulk's HSE06 band edges through the electrostatic potential in that middle, with spin–orbit coupling in the valence edge. It and the interface energy are means of the cell's two interfaces. The interface energy is against the bulk semiconductor and the strained contact, whose strain energy is the learned potential's, at the chemical potentials given, which are in the middle of any range that is left free, and against the pure element for any added atoms. That with no reservoir has each cell at the potentials that favour it least, of those that the two crystals allow with the difference between the two mixed elements held as given. A relaxation has settled once its forces are under 0.12 eV/Å and the next step promises under 0.03 eV, or once they are under 0.35 eV/Å and two steps have gained under 0.03 eV.", "check_against_measurements": {"summary": "The calculated electron barriers were compared with 84 published values, for cleanly laid metals and a few silicides on 16 semiconductors, and their difference between two semiconductors under one contact was 0.42 eV off (root mean square), or 0.38 eV without two partly finished cases. Diamond, SiC, GaN and ZnO were then set aside, as their barriers had been 0.6 to 1.2 eV off in separate checks of changing the contact, and on the other eleven it was 0.30 eV off, against 0.58 eV for predicting none, with barriers that were 0.16 eV too low on average, and nearly 0.4 eV on ZnS, ZnTe and CdTe. The difference between two contacts on one III–V crystal was worse than predicting none, and so was that between two nitrides or other such compounds on Si or Ge. On Ge, counting a later comparison, six of the seven contacts that were calculated under 0.35 eV measure 0.49 to 0.60. The ordered alloys, InAs, GaSb, AlSb, AlP, BP, BAs, BeTe, CdSe, the polar faces of CdS, compound contacts on any of these but Si and Ge, hole barriers, interface energies and the effect of changing the face are unchecked.", "properties": {"electron barrier": {"bar": "missed, with an error in a change of 0.42 eV, against a bar of 0.40 and 1.50 for predicting no change, once two partly finished cases are counted", "least_change_taken_as_resolved": "0.45 eV"}}, "failed": {"a barrier's change between two contacts on one III–V crystal": "an error in a change of 0.22 eV, against a bar of 0.40 and 0.17 for predicting no change", "a barrier's change between two nitrides or other such compounds on Si or Ge": "an error in a change of 0.36 eV, against a bar of 0.40 and 0.26 for predicting no change"}}, "notes": ["every interface is clean and at 0 K; the search lets the outer 3 to 4 Å of each crystal mix, which for a reactive metal can take up most or all of the contact, as that may be only 11 Å thick", "the search is short and can miss the lowest arrangement, and the barriers have no image lowering or band bending", "the k-mesh is shifted to leave out the zone's centre, so states at a band's very edge aren't sampled; a negative barrier means that the Fermi level lies in the band, and its size is rough", "VASP supplied the band edges' small steps from the k-mesh to the true extrema, and the spin–orbit shift", "the two mixed elements' chemical potentials differ as the energies of formation of CdSe and CdTe do, or as nearly as the contact allows", "Cd₂SeTe is an ordered crystal, which stands for the alloy with equal parts", "a parent compound's calculated gap is 0.2 to 0.4 eV too narrow, so this crystal's is probably narrower than the real alloy's"], "caution": "Some of these results are doubtful; see the notes after them.", "electron_barrier_eV": 0.01, "hole_barrier_eV": 1.09, "hse06_band_gap_eV": 1.1, "interface_energy_J_per_m2": -0.28, "interface_energy_with_no_reservoir_J_per_m2": 0.4, "values_are": "means over the cells", "cells_without_a_result": 0, "barrier_standard_error_eV": 0.25, "barrier_standard_error_is": "from the difference between a cell's two interfaces", "chemical_potentials_against_the_elements_eV": {"Cd": -0.55, "Se": -0.95, "Te": -0.55, "Hf": -0.72, "Ge": -0.36}, "cells": [{"contact_face": "(010)", "contact_strains_percent": [-5.1, -6.1], "area_angstrom2": 101.3, "formula": "Cd40Ge51Hf32Se26Te21", "electron_barrier_eV": 0.01, "hole_barrier_eV": 1.09, "interface_energy_J_per_m2": -0.28, "rough_electron_barriers_at_the_semiconductors_upper_and_lower_faces_from_the_field_in_its_middle_eV": [-0.24, 0.26], "k_mesh": [4, 4, 1], "largest_force_eV_per_angstrom": 0.091, "relaxation_settled": true, "thickest_mixed_layer_angstrom": 0.1, "contact_atoms": 83, "contact_atoms_over_3.6_angstrom_from_the_semiconductors": 64, "structure_from_the_learned_potential": {"lattice_angstrom": [[-9.0, 4.501, 0.0], [-4.5, -9.002, 0.0], [0.097, 1.674, 41.081]], "species": ["Ge", "Ge", "Ge", "Ge", "Ge", "Ge", "Ge", "Ge", "Ge", "Ge", "Ge", "Ge", "Ge", "Ge", "Ge", "Ge", "Hf", "Hf", "Hf", "Hf", "Hf", "Hf", "Hf", "Hf", "Se", "Se", "Se", "Se", "Se", "Se", "Te", "Cd", "Cd", "Cd", "Cd", "Cd", "Te", "Te", "Te", "Te", "Te", "Cd", "Cd", "Cd", "Cd", "Cd", "Se", "Se", "Se", "Se", "Se", "Cd", "Cd", "Cd", "Cd", "Cd", "Te", "Te", "Te", "Te", "Te", "Cd", "Cd", "Cd", "Cd", "Cd", "Se", "Se", "Se", "Se", "Se", "Cd", "Cd", "Cd", "Cd", "Cd", "Te", "Te", "Te", "Te", "Te", "Cd", "Cd", "Cd", "Cd", "Cd", "Se", "Se", "Se", "Se", "Se", "Cd", "Cd", "Cd", "Cd", "Cd", "Te", "Te", "Te", "Te", "Te", "Cd", "Cd", "Cd", "Cd", "Cd", "Ge", "Ge", "Se", "Ge", "Se", "Se", "Se", "Se", "Hf", "Hf", "Hf", "Hf", "Hf", "Hf", "Hf", "Hf", "Ge", "Ge", "Ge", "Ge", "Ge", "Ge", "Ge", "Ge", "Ge", "Ge", "Ge", "Ge", "Ge", "Ge", "Ge", "Ge", "Hf", "Hf", "Hf", "Hf", "Hf", "Hf", "Hf", "Hf", "Ge", "Ge", "Ge", "Ge", "Ge", "Ge", "Ge", "Ge", "Ge", "Ge", "Ge", "Ge", "Ge", "Ge", "Ge", "Ge", "Hf", "Hf", "Hf", "Hf", "Hf", "Hf", "Hf", "Hf"], "cartesian_positions_angstrom": [[-2.824, 0.641, -18.084], [-1.684, -2.72, -18.079], [-8.44, -4.974, -18.061], [-3.939, -1.615, -18.074], [-6.192, -0.48, -18.076], [-9.557, -1.597, -18.064], [-5.073, 1.777, -18.063], [-7.308, -2.74, -18.054], [-8.434, 0.657, -18.062], [-0.567, -0.464, -18.046], [-7.317, 2.914, -18.046], [-10.695, -3.832, -18.029], [-6.193, -6.107, -18.019], [-5.061, -3.867, -18.01], [-2.806, -4.976, -18.023], [-3.94, -7.216, -17.967], [-4.501, 0.055, -15.922], [-10.117, -5.516, -15.9], [-7.882, -1.052, -15.907], [-3.322, -3.26, -15.907], [-5.714, -7.826, -15.902], [-9.026, 2.339, -15.904], [-6.761, -4.445, -15.831], [-11.198, -2.1, -15.838], [-7.948, -6.719, -14.813], [-8.981, -3.286, -14.739], [-5.63, -2.165, -14.792], [-6.738, 1.213, -14.75], [-10.049, 0.137, -14.748], [-2.288, -1.048, -14.728], [-12.398, -4.386, -14.401], [-4.459, -5.514, -14.156], [-11.202, -1.906, -12.575], [-6.531, -3.036, -12.197], [-6.723, -5.815, -12.403], [-6.838, 2.244, -12.067], [-4.128, -2.317, -11.056], [-9.369, 2.198, -11.153], [-8.943, -2.199, -10.96], [-8.898, -6.737, -10.859], [-4.494, -6.782, -10.876], [-8.976, 0.122, -9.291], [-4.495, -0.202, -9.294], [-4.451, -4.422, -9.253], [-9.054, 4.314, -9.33], [-9.062, -4.432, -9.201], [-11.322, -4.51, -7.808], [-11.207, -0.006, -7.774], [-6.752, -4.489, -7.817], [-6.736, 0.009, -7.826], [-2.256, -0.007, -7.794], [-6.75, 2.25, -6.324], [-11.251, -2.25, -6.324], [-6.75, -6.751, -6.324], [-6.75, -2.25, -6.324], [-2.25, -2.25, -6.324], [-4.5, 2.25, -4.631], [-9.0, -2.25, -4.631], [-4.5, -6.751, -4.631], [-4.5, -2.25, -4.631], [-9.0, 2.25, -4.631], [-9.0, -4.501, -2.94], [-9.0, 0.0, -2.94], [-4.5, -4.501, -2.94], [-4.5, 0.0, -2.94], [0.0, 0.0, -2.94], [-11.251, -4.501, -1.47], [-11.251, 0.0, -1.47], [-6.75, -4.501, -1.47], [-6.75, 0.0, -1.47], [-2.25, 0.0, -1.47], [-6.75, 2.25, 0.0], [-11.251, -2.25, 0.0], [-6.75, -6.751, 0.0], [-6.75, -2.25, 0.0], [-2.25, -2.25, 0.0], [-4.5, 2.25, 1.693], [-9.0, -2.25, 1.693], [-4.5, -6.751, 1.693], [-4.5, -2.25, 1.693], [-9.0, 2.25, 1.693], [-9.0, -4.501, 3.384], [-9.0, 0.0, 3.384], [-4.5, -4.501, 3.384], [-4.5, 0.0, 3.384], [0.0, 0.0, 3.384], [-11.251, -4.501, 4.854], [-11.251, 0.0, 4.854], [-6.75, -4.501, 4.854], [-6.75, 0.0, 4.854], [-2.25, 0.0, 4.854], [-6.75, 2.25, 6.324], [-11.251, -2.25, 6.324], [-6.75, -6.751, 6.324], [-6.75, -2.25, 6.324], [-2.25, -2.25, 6.324], [-4.508, 2.19, 8.121], [-8.99, -2.361, 8.055], [-4.468, -6.546, 8.022], [-4.517, -2.183, 8.011], [-9.023, 2.117, 8.053], [-0.07, 0.036, 9.339], [-5.538, -0.093, 9.646], [-7.98, -4.54, 9.648], [-9.152, -0.158, 9.86], [-4.302, -4.299, 9.84], [-7.204, -0.975, 11.711], [-6.189, -4.453, 11.76], [-10.636, -2.238, 11.79], [-2.617, -3.355, 11.795], [-3.776, 0.108, 11.84], [-9.521, -5.56, 11.876], [-4.971, -7.876, 11.835], [-8.294, 2.397, 11.858], [-4.95, -2.181, 12.862], [-3.853, -5.545, 12.89], [-9.436, 0.054, 12.922], [-8.347, -3.285, 12.911], [-6.092, 1.192, 12.963], [-1.582, -1.107, 12.954], [-7.23, -6.664, 12.963], [-11.708, -4.423, 13.012], [-4.405, -3.87, 15.063], [-6.646, -2.736, 15.075], [-8.899, -1.615, 15.112], [-11.158, -0.5, 15.104], [-5.519, -0.498, 15.102], [-7.779, -4.978, 15.116], [-5.531, -6.116, 15.108], [-3.279, -1.63, 15.107], [-7.769, 0.632, 15.134], [-10.022, 1.745, 15.124], [-2.153, 0.628, 15.128], [-4.4, 1.76, 15.148], [-12.285, -2.734, 15.137], [-10.026, -3.858, 15.155], [-6.65, 2.886, 15.161], [-8.906, 4.003, 15.16], [-2.715, -3.314, 17.304], [-7.211, -1.06, 17.314], [-6.092, -4.432, 17.308], [-4.969, -7.807, 17.332], [-10.594, -2.181, 17.336], [-9.464, -5.557, 17.341], [-3.835, 0.064, 17.328], [-8.339, 2.316, 17.347], [-3.845, -5.551, 18.217], [-8.336, -3.304, 18.216], [-7.211, -6.679, 18.22], [-1.594, -1.064, 18.219], [-11.717, -4.428, 18.222], [-6.087, 1.185, 18.213], [-4.963, -2.19, 18.207], [-9.468, 0.064, 18.216], [-11.16, -0.486, 19.953], [-6.648, -2.746, 19.945], [-5.527, -6.107, 19.956], [-8.904, 4.019, 19.946], [-10.032, -3.856, 19.946], [-4.407, 1.76, 19.94], [-3.283, -1.627, 19.947], [-7.777, 0.633, 19.939], [-12.28, -2.732, 20.848], [-7.787, -4.988, 20.827], [-2.157, 0.635, 20.813], [-10.023, 1.761, 20.823], [-6.656, 2.89, 20.824], [-5.53, -0.496, 20.828], [-4.405, -3.868, 20.868], [-8.902, -1.614, 20.833]]}, "structure_relaxed_in_r2scan": {"lattice_angstrom": [[-9.0, 4.501, 0.0], [-4.5, -9.002, 0.0], [0.101, 1.661, 41.084]], "species": ["Ge", "Ge", "Ge", "Ge", "Ge", "Ge", "Ge", "Ge", "Ge", "Ge", "Ge", "Ge", "Ge", "Ge", "Ge", "Ge", "Hf", "Hf", "Hf", "Hf", "Hf", "Hf", "Hf", "Hf", "Se", "Se", "Se", "Se", "Se", "Se", "Te", "Cd", "Cd", "Cd", "Cd", "Cd", "Te", "Te", "Te", "Te", "Te", "Cd", "Cd", "Cd", "Cd", "Cd", "Se", "Se", "Se", "Se", "Se", "Cd", "Cd", "Cd", "Cd", "Cd", "Te", "Te", "Te", "Te", "Te", "Cd", "Cd", "Cd", "Cd", "Cd", "Se", "Se", "Se", "Se", "Se", "Cd", "Cd", "Cd", "Cd", "Cd", "Te", "Te", "Te", "Te", "Te", "Cd", "Cd", "Cd", "Cd", "Cd", "Se", "Se", "Se", "Se", "Se", "Cd", "Cd", "Cd", "Cd", "Cd", "Te", "Te", "Te", "Te", "Te", "Cd", "Cd", "Cd", "Cd", "Cd", "Ge", "Ge", "Se", "Ge", "Se", "Se", "Se", "Se", "Hf", "Hf", "Hf", "Hf", "Hf", "Hf", "Hf", "Hf", "Ge", "Ge", "Ge", "Ge", "Ge", "Ge", "Ge", "Ge", "Ge", "Ge", "Ge", "Ge", "Ge", "Ge", "Ge", "Ge", "Hf", "Hf", "Hf", "Hf", "Hf", "Hf", "Hf", "Hf", "Ge", "Ge", "Ge", "Ge", "Ge", "Ge", "Ge", "Ge", "Ge", "Ge", "Ge", "Ge", "Ge", "Ge", "Ge", "Ge", "Hf", "Hf", "Hf", "Hf", "Hf", "Hf", "Hf", "Hf"], "cartesian_positions_angstrom": [[-2.828, 0.65, -18.108], [-1.682, -2.714, -18.103], [-8.44, -4.97, -18.073], [-3.945, -1.604, -18.1], [-6.197, -0.471, -18.084], [-9.562, -1.586, -18.075], [-5.076, 1.789, -18.078], [-7.309, -2.731, -18.069], [-8.429, 0.659, -18.079], [-0.562, -0.457, -18.077], [-7.31, 2.919, -18.059], [-10.701, -3.828, -18.048], [-6.197, -6.097, -18.046], [-5.064, -3.856, -18.024], [-2.811, -4.963, -18.042], [-3.94, -7.212, -17.987], [-4.496, 0.068, -15.94], [-10.118, -5.504, -15.904], [-7.887, -1.043, -15.91], [-3.314, -3.217, -15.943], [-5.731, -7.843, -15.94], [-9.018, 2.342, -15.935], [-6.773, -4.44, -15.857], [-11.201, -2.086, -15.839], [-7.945, -6.717, -14.805], [-8.987, -3.27, -14.735], [-5.623, -2.154, -14.796], [-6.727, 1.204, -14.711], [-10.035, 0.173, -14.756], [-2.288, -1.035, -14.723], [-12.42, -4.395, -14.422], [-4.468, -5.522, -14.233], [-11.263, -1.915, -12.618], [-6.514, -3.046, -12.195], [-6.682, -5.81, -12.389], [-6.83, 2.156, -12.045], [-4.134, -2.286, -11.0], [-9.362, 2.195, -11.115], [-8.959, -2.214, -10.976], [-8.885, -6.754, -10.847], [-4.495, -6.817, -10.805], [-8.984, 0.097, -9.284], [-4.501, -0.178, -9.244], [-4.45, -4.436, -9.242], [-9.048, 4.297, -9.284], [-9.059, -4.436, -9.2], [-11.308, -4.512, -7.783], [-11.204, -0.009, -7.756], [-6.752, -4.487, -7.795], [-6.75, 0.007, -7.802], [-2.258, -0.008, -7.761], [-6.75, 2.25, -6.324], [-11.251, -2.25, -6.324], [-6.75, -6.751, -6.324], [-6.75, -2.25, -6.324], [-2.25, -2.25, -6.324], [-4.5, 2.25, -4.631], [-9.0, -2.25, -4.631], [-4.5, -6.751, -4.631], [-4.5, -2.25, -4.631], [-9.0, 2.25, -4.631], [-9.0, -4.501, -2.94], [-9.0, 0.0, -2.94], [-4.5, -4.501, -2.94], [-4.5, 0.0, -2.94], [0.0, 0.0, -2.94], [-11.251, -4.501, -1.47], [-11.251, 0.0, -1.47], [-6.75, -4.501, -1.47], [-6.75, 0.0, -1.47], [-2.25, 0.0, -1.47], [-6.75, 2.25, 0.0], [-11.251, -2.25, 0.0], [-6.75, -6.751, 0.0], [-6.75, -2.25, 0.0], [-2.25, -2.25, 0.0], [-4.5, 2.25, 1.693], [-9.0, -2.25, 1.693], [-4.5, -6.751, 1.693], [-4.5, -2.25, 1.693], [-9.0, 2.25, 1.693], [-9.0, -4.501, 3.384], [-9.0, 0.0, 3.384], [-4.5, -4.501, 3.384], [-4.5, 0.0, 3.384], [0.0, 0.0, 3.384], [-11.251, -4.501, 4.854], [-11.251, 0.0, 4.854], [-6.75, -4.501, 4.854], [-6.75, 0.0, 4.854], [-2.25, 0.0, 4.854], [-6.75, 2.25, 6.324], [-11.251, -2.25, 6.324], [-6.75, -6.751, 6.324], [-6.75, -2.25, 6.324], [-2.25, -2.25, 6.324], [-4.498, 2.198, 8.107], [-8.989, -2.349, 8.061], [-4.471, -6.478, 8.012], [-4.518, -2.149, 8.009], [-9.019, 2.137, 8.054], [-0.103, 0.088, 9.286], [-5.611, -0.068, 9.665], [-7.899, -4.55, 9.633], [-9.178, -0.138, 9.903], [-4.296, -4.239, 9.884], [-7.199, -0.971, 11.751], [-6.195, -4.468, 11.8], [-10.647, -2.263, 11.798], [-2.613, -3.363, 11.811], [-3.777, 0.103, 11.836], [-9.516, -5.562, 11.865], [-4.965, -7.9, 11.807], [-8.288, 2.387, 11.87], [-4.957, -2.198, 12.882], [-3.855, -5.554, 12.883], [-9.44, 0.061, 12.936], [-8.355, -3.281, 12.921], [-6.092, 1.204, 12.963], [-1.575, -1.117, 12.953], [-7.23, -6.683, 12.96], [-11.71, -4.438, 13.011], [-4.406, -3.874, 15.075], [-6.65, -2.742, 15.093], [-8.902, -1.62, 15.118], [-11.158, -0.504, 15.111], [-5.521, -0.503, 15.106], [-7.781, -4.989, 15.121], [-5.529, -6.122, 15.111], [-3.279, -1.633, 15.112], [-7.771, 0.63, 15.139], [-10.021, 1.744, 15.138], [-2.149, 0.623, 15.127], [-4.4, 1.755, 15.159], [-12.287, -2.74, 15.136], [-10.026, -3.864, 15.158], [-6.65, 2.879, 15.17], [-8.904, 3.998, 15.168], [-2.715, -3.315, 17.332], [-7.21, -1.06, 17.336], [-6.09, -4.432, 17.337], [-4.967, -7.809, 17.358], [-10.595, -2.177, 17.361], [-9.462, -5.557, 17.371], [-3.837, 0.063, 17.355], [-8.34, 2.312, 17.379], [-3.845, -5.553, 18.185], [-8.337, -3.304, 18.186], [-7.211, -6.681, 18.184], [-1.592, -1.065, 18.191], [-11.716, -4.428, 18.197], [-6.086, 1.184, 18.19], [-4.963, -2.189, 18.177], [-9.466, 0.063, 18.188], [-11.159, -0.49, 19.956], [-6.647, -2.749, 19.947], [-5.525, -6.11, 19.959], [-8.901, 4.012, 19.954], [-10.03, -3.861, 19.954], [-4.403, 1.754, 19.947], [-3.282, -1.632, 19.953], [-7.776, 0.626, 19.947], [-12.276, -2.733, 20.805], [-7.783, -4.989, 20.782], [-2.153, 0.629, 20.778], [-10.024, 1.752, 20.781], [-6.652, 2.881, 20.785], [-5.529, -0.503, 20.789], [-4.403, -3.87, 20.832], [-8.904, -1.617, 20.811]]}}], "notes_on_the_results": {"notes": ["in cell 1 the two interfaces together are rich in the semiconductor's anions, as the search could choose among a face's endings and add atoms; a real contact with fewer to draw on could have another barrier", "at electron barriers under 0.14 eV the Fermi level is inside r²SCAN's own conduction band, whose electrons may hold the barrier up", "a negative interface energy may mean that the two crystals gain by reacting, or may come from where a free chemical potential was put in its range. The barrier is that of the arrangements found, and another search could give a different one", "the search could add or remove atoms at the chemical potentials given, as if from a reservoir, and the interface energy includes what that gained; had the two crystals been their only source, with pure elements left over or the alloy's proportions shifted, the same cells would give 0.40 J/m², or less if those elements reacted in turn", "along (001) this ordered alloy is a stack of pure planes, and the search tried only three of each face's four endings, so which parent compound's layer meets the contact, and a surplus of up to a plane, may come from that limit or from only a slight preference"]}, "run_times": ["structure search with the learned potential PET-MAD (170 atoms): 1,050 s on 16 vCPUs (AMD EPYC).", "r²SCAN relaxation in our DFT code (170 atoms): 317 s on 60 vCPUs (AMD EPYC).", "r²SCAN single point in our DFT code (170 atoms): 1,469 s on 60 vCPUs (AMD EPYC)."]}